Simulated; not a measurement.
{"formula": "Y3ZnS", "space_group": "Pnma", "property": "Bader charges", "method": {"name": "r²SCAN+rVV10, with Bader's analysis of the density", "program": "our DFT code", "known_error": "In our tests on over 100 crystals, our DFT code's and VASP's mean charges of an element differed by 0.01 e in the median, and by about 0.3 e at most, in perchlorates, where our DFT code's match a calculation with all the electrons."}, "notes": ["Sites are numbered by element in the order of the structure's list, and are given only where an element's atoms differ by 0.05 e or more.", "A Bader charge is not an oxidation state: in a salt it's usually smaller, and in an alloy it also counts how the atoms share the space.", "Our own script averages the atoms' charges, and gives any maximum of the density on a bond between two like atoms of a non-metal or metalloid to those atoms.", "Electrons between the atoms, as in an electride, count as an atom's unless the density has a maximum there."], "caution": "The crystal's structure or ground state is in some doubt; see the notes after the results.", "structure": {"cell": {"a": 8.791, "b": 3.848, "c": 14.658}, "sites": [["Y", "4c", 0.013, 0.25, 0.1099], ["Y", "4c", 0.1614, 0.25, 0.5393], ["Y", "4c", 0.3255, 0.25, 0.7914], ["Zn", "4c", 0.396, 0.25, 0.1934], ["S", "4c", 0.1789, 0.25, 0.9529]], "relaxed_in": "r²SCAN+rVV10", "starting_structure": "a calculated one from the Alexandria database"}, "values": {"mean_charges_e": {"Y": 1.32, "Zn": -2.15, "S": -1.82}, "charges_of_unlike_sites_e": {"Y1": 1.41, "Y2": 1.11, "Y3": 1.45}, "mean_basin_volumes_Å3": {"Y": 20.2, "Zn": 36.7, "S": 26.7}}, "ground_state": {"method": "r²SCAN+rVV10", "program": "our DFT code", "energy_above_hull_meV_per_atom": 50, "magnetic_order": "none"}, "notes_on_the_results": {"notes": ["The remaining notes are on the crystal's structure and ground state.", "No moments are counted, by the atomic spheres and the net moment, but the run that gives the ground state's energy is spin-polarised, which the real crystal may not be. Its spin density's absolute value adds up to 0.07 μB per atom. Other results here may be for a state without spin."]}, "run_times": {"this_property": ["Our DFT code, r²SCAN+rVV10 single point with Bader charges (20 atoms, 198 k-points, spin-polarised): 2.5 min on 16 vCPUs (Intel Xeon)."]}}